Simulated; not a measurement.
{"formula": "Mn3GeC", "space_group": "Pm-3m", "property": "Bader charges", "method": {"name": "r²SCAN, with Bader's analysis of the density", "program": "our DFT code", "known_error": "In our tests on over 100 crystals, our DFT code's and VASP's mean charges of an element differed by 0.01 e in the median, and by about 0.3 e at most, in perchlorates, where our DFT code's match a calculation with all the electrons."}, "notes": ["A Bader charge is not an oxidation state: in a salt it's usually smaller, and in an alloy it also counts how the atoms share the space.", "Our own script averages the atoms' charges, and gives any maximum of the density on a bond between two like atoms of a non-metal or metalloid to those atoms.", "Electrons between the atoms, as in an electride, count as an atom's unless the density has a maximum there.", "The remaining notes are on the crystal's structure and ground state.", "A real form can lie above another if it is made at high pressure or temperature. DFT can also misrank two forms, as r²SCAN puts rutile above anatase, and hcp Co above bcc.", "r²SCAN can give a metal moments that are too large, or that the real one lacks, and can choose the wrong order."], "caution": "The crystal's structure or ground state is in some doubt; see the notes after the results.", "values": {"mean_charges_e": {"Mn": 0.81, "Ge": -0.75, "C": -1.68}, "mean_basin_volumes_Å3": {"Mn": 11.0, "Ge": 20.3, "C": 10.5}}, "structure": {"cell": {"a": 3.998}, "sites": [["Mn", "3c", 0, 0.5, 0.5], ["Ge", "1a", 0, 0, 0], ["C", "1b", 0.5, 0.5, 0.5]], "relaxed_in": "r²SCAN", "starting_structure": "a calculated one from the Materials Project"}, "ground_state": {"method": "r²SCAN", "program": "our DFT code", "energy_above_hull_meV_per_atom": 53, "magnetic_order": "antiferromagnetic"}, "notes_on_the_results": {"notes": ["The remaining notes are on the crystal's structure and ground state.", "The crystal lies 53 meV per atom above another structure of this formula, one built by analogy with a form of V₃GeC, in space group Cmcm.", "In its magnetic order, a distortion strains the crystal by up to 2.9%, which is averaged out in the structure that is given."]}, "run_times": {"this_property": ["Our DFT code, r²SCAN single point with Bader charges (10 atoms, 9×9×9 k-mesh, spin-polarised): 24 s on 16 vCPUs (AMD EPYC)."]}}